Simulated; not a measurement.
{"formula": "CsTiO(AsO4)", "space_group": "Pna2_1", "property": "spin–orbit splittings at the band edges", "method": {"name": "r²SCAN with spin–orbit coupling", "program": "dft", "known_error": "In our tests on 11 semiconductors with no atom heavier than tellurium, r²SCAN's split-off energies were typically 5% under the measured ones (in Carrier and Wei, arXiv:cond-mat/0403409), while its gaps are usually too narrow, and its spin splittings have had only one test against measurement (Sakano et al., arXiv:1205.3005)."}, "notes": ["The bands, and so the gap, were made self-consistent with spin–orbit coupling, with no atom moved.", "Coordinates of k are in the reciprocal axes of the conventional cell.", "The remaining notes are on the crystal's structure and ground state.", "In a wide-gap oxide of Ti, V, Nb, Ta, Mo or W, the gap in r²SCAN is typically 0 to 15% below the measured edge of absorption, by our tests."], "values": {"r²SCAN_gap_without_the_coupling_eV": 3.53, "r²SCAN_gap_with_the_coupling_eV": 3.53, "valence_top_at": "zone-boundary point k = (0, 0.5, 0.5)", "conduction_bottom_at": "Γ", "valence_spin_splitting_meV": 0, "valence_spin_splitting_coefficient_α_eV_Å": "under 0.05", "conduction_spin_splitting_meV": 0, "conduction_spin_splitting_coefficient_α_eV_Å": "under 0.05"}, "structure": {"cell": {"a": 13.499, "b": 6.885, "c": 10.691}, "sites": [["Cs", "4a", 0.1111, 0.1961, 0], ["Cs", "4a", 0.1139, 0.7862, 0.2426], ["Ti", "4a", 0.1294, 0.502, 0.5869], ["Ti", "4a", 0.2517, 0.2613, 0.3372], ["As", "4a", -0.0002, 0.6709, 0.8327], ["As", "4a", 0.1774, 0.0042, 0.5804], ["O", "4a", 0.0156, 0.4809, 0.4528], ["O", "4a", 0.015, 0.5402, 0.7001], ["O", "4a", 0.1038, 0.1947, 0.3088], ["O", "4a", 0.1012, 0.8125, 0.8563], ["O", "4a", 0.1102, 0.2034, 0.6169], ["O", "4a", 0.1122, 0.804, 0.5416], ["O", "4a", 0.2165, 0.4403, 0.4541], ["O", "4a", 0.217, 0.5648, 0.7024], ["O", "4a", 0.2465, 0.4546, 0.2023], ["O", "4a", 0.2449, 0.5492, 0.9583]], "relaxed_in": "r²SCAN", "starting_structure": "a measured one from the Crystallography Open Database"}, "ground_state": {"method": "r²SCAN", "program": "dft", "energy_above_hull_meV_per_atom": 0, "magnetic_order": "none"}, "notes_on_the_results": {"notes": ["Without the coupling, neither edge is a threefold level that lies clear of the other bands, so no split-off energy is given.", "Spins at the valence edge: the band's two branches lie within 1 meV of each other. Near the zone-boundary point k = (0, 0.5, 0.5) they have no splitting that is linear in k, or one with a coefficient under 0.05 eV Å. The fit gives about 0.007, which is too small to be resolved here.", "Spins at the conduction edge: the band's two branches lie within 1 meV of each other. Near Γ they have no splitting that is linear in k, or one with a coefficient under 0.05 eV Å. The fit gives about 0.013, which is too small to be resolved here."]}, "run_times": {"this_property": ["r²SCAN+SOC single point with band energies (64 atoms, 12 k-points, with a search for the band edges over many further k-points): 27 min on 16 vCPUs (Intel Xeon)."]}}